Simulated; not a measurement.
{"formula": "La2Co2GaC", "space_group": "Immm", "property": "magnetic moments under pressure", "method": {"name": "r²SCAN, from cells of slightly less and more volume with the shape and atoms relaxed, at 0 K", "program": "dft", "known_error": "In our tests of r²SCAN on three strongly magnetic metals, the net moment's fall with pressure was within 12% of the measured one in two of them, but three times too small in YFe₂, and in 29 crystals whose d ln m/d ln V was 1 or more, another meta-GGA found no magnetic order in half, and typically differed by a factor of two in the rest."}, "caution": "The crystal's structure or ground state is in some doubt; see the notes after the results.", "values": {"log_moment_slope_with_log_volume": 5.18, "hydrostatic_bulk_modulus_GPa": 85.3}, "structure": {"cell": {"a": 4.203, "b": 6.006, "c": 8.989}, "sites": [["La", "4i", 0, 0, 0.31], ["Co", "4g", 0, 0.2053, 0], ["Ga", "2b", 0, 0.5, 0.5], ["C", "2d", 0.5, 0, 0.5]], "relaxed_in": "r²SCAN", "starting_structure": "a calculated one, made by putting other elements into a structure from the Materials Project or the Crystallography Open Database and relaxing it with the learned potential PET-OMat"}, "ground_state": {"method": "r²SCAN", "program": "dft", "energy_above_hull_meV_per_atom": 0, "magnetic_order": "antiferromagnetic"}, "notes_on_the_results": {"notes": ["With 2% less and more volume (steps of 0.02 in ln V), and the shape and atoms relaxed, in the same magnetic order, the pressure changes by +1.78 and −1.63 GPa, which is a bulk modulus of 85.3 GPa. Each 1% of volume changes a by 0.21%, b by 0.23% and c by 0.56%.", "The integral of the spin density's size, which is 0.34 μB per atom, changes by −11.03% when squeezed and by +9.69% when stretched, so d ln m/d ln V is 5.18.", "The remaining notes are on the crystal's structure and ground state.", "DFT often gives a metal weak moments that the real one lacks, so this one's may not be real."]}, "run_times": {"this_property": ["r²SCAN relaxation in a fixed cell, 9 runs (12 atoms, 384 k-points, spin-polarised): from 38 s (3 steps) to 65 s (4 steps) on 16 vCPUs (AMD EPYC), summing to 7.0 min."]}}